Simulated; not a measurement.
{"formula": "C12H7CuN6O2", "space_group": "P2_1", "property": "refractive index and optical absorption", "method": {"name": "r²SCAN+rVV10 by independent particles, moved to HSE06's gap, without excitons, local fields, phonons or spin–orbit coupling", "program": "dft", "known_error": "In our tests on 54 crystals with direct gaps over 1.2 eV, it missed the refractive index measured below the gap by 3% on average, while Abbe numbers were about a quarter too high, and absorption near the edge was often only half the measured."}, "notes": ["Local fields would lower the index and the absorption most for light polarised perpendicular to its chains.", "The onsets share the error of HSE06's gap. In our tests on 80 compounds of Cu or Ag, HSE06 missed the measured gap by 0.35 eV on average, and was usually too narrow.", "Coordinates of k are in the reciprocal axes of the conventional cell.", "The remaining notes are on the crystal's structure and ground state.", "r²SCAN+rVV10 puts Cu's and Ag's filled d levels too high, so such a compound's gap is typically 0.6 to 1.1 eV too narrow, and can close."], "values": {"refractive_index_at_long_wavelengths": 1.92, "electronic_permittivity": 3.68, "refractive_index_at_589_nm": 2.22, "refractive_index_at_589_nm_by_polarisation": {"at 50° from a": 2.0, "along b": 2.28, "at 36° from c": 2.37}, "birefringence_at_long_wavelengths": 0.077, "birefringence_at_589_nm": 0.368, "abbe_number": null, "onset_of_direct_absorption_at_1_per_μm_eV": 2.47, "onset_above_band_gap_eV": 0.12, "onset_of_direct_absorption_at_10_per_μm_eV": 2.47, "direct_absorption_at_589_nm_per_μm": 0, "efficiency_of_an_ideal_solar_cell_0.5_μm_thick_by_direct_absorption_percent": 12.3}, "structure": {"cell": {"a": 5.244, "b": 15.206, "c": 8.202, "beta": 103.57}, "sites": [["Cu", "2a", 0.1311, -0.0056, 0.4134], ["C", "2a", 0.1018, 0.4549, 0.2091], ["C", "2a", 0.1059, 0.7249, 0.1614], ["C", "2a", 0.1967, 0.6463, 0.4986], ["C", "2a", 0.2885, 0.3536, 0.6865], ["C", "2a", 0.3352, 0.7484, 0.3035], ["C", "2a", 0.3557, 0.4638, 0.3215], ["C", "2a", 0.3573, 0.8257, 0.0626], ["C", "2a", 0.3678, 0.7104, 0.4617], ["C", "2a", 0.4051, 0.0494, 0.1366], ["C", "2a", 0.4211, 0.2337, 0.4044], ["C", "2a", 0.426, 0.584, 0.9627], ["C", "2a", 0.4825, 0.8095, 0.2395], ["O", "2a", 0.0651, 0.1713, 0.8359], ["O", "2a", 0.4308, 0.8726, 0.9625], ["N", "2a", 0.0682, 0.592, 0.5384], ["N", "2a", 0.0986, 0.3946, 0.6388], ["N", "2a", 0.1293, 0.7745, 0.0263], ["N", "2a", 0.2493, 0.2521, 0.2927], ["N", "2a", 0.2727, 0.0235, 0.2199], ["N", "2a", 0.4408, 0.9726, 0.589], ["H", "2a", -0.0218, 0.4115, 0.2635], ["H", "2a", 0.0083, 0.5195, 0.188], ["H", "2a", 0.0028, 0.7694, 0.9104], ["H", "2a", 0.1257, 0.4273, 0.0908], ["H", "2a", 0.2268, 0.5592, 0.9152], ["H", "2a", 0.4264, 0.6556, 0.9532], ["H", "2a", 0.5, 0.0655, 0.9062]], "relaxed_in": "r²SCAN+rVV10", "starting_structure": "a measured one from the Crystallography Open Database"}, "ground_state": {"method": "r²SCAN+rVV10", "program": "dft", "energy_above_hull_meV_per_atom": 294, "magnetic_order": "none"}, "notes_on_the_results": {"notes": ["Every transition is moved up by 0.91 eV, which makes the least direct gap 2.47 eV, as in HSE06. The band gap in HSE06 is 2.36 eV, and without phonons nothing is absorbed between the two.", "The transition across r²SCAN+rVV10's least direct gap, at the zone-boundary point k = (0, 0, 0.5), is weak: its Kane energy 2|p|²/m is 0.23 eV, as a mean over polarisations. Several states lie at each end, and the Kane energy is summed over those at one end. The first transition at that point whose mean Kane energy is 1 eV or more lies 2.56 eV higher. But absorption is strong just above that gap, so the transition across the least direct gap doesn't describe the edge.", "Up to 9 eV, the mean ε₂, smoothed, has 6 peaks, of which the lowest in energy and the most prominent are 6.1 at 2.5 eV, 3.4 at 5.0 eV, 3.6 at 5.5 eV and 1.9 at 7.3 eV.", "The mean index doesn't rise from 656 nm to 486, where it is 2.11 and 2.03, so it has no Abbe number.", "Sunlight (AM1.5G) offers 8.1 mA/cm² above the band gap of 2.36 eV, of which a film 500 nm thick on a mirror, with no reflection at its front, absorbs 6.5 by direct transitions. With only the radiative loss of a perfect absorber with that gap, a film's efficiency would be 12.3%.", "The remaining notes are on the crystal's structure and ground state.", "Its volume ends 7% smaller than in the measured structure from which it began. The calculation leaves out thermal and zero-point expansion."]}, "run_times": {"this_property": ["HSE06 single point with band energies (56 atoms, 20 k-points, bands at 8 k-points): 88 s on 32 vCPUs (AMD EPYC).", "r²SCAN+rVV10 single point with independent-particle optics, 2 runs (56 atoms, 30 k-points): 62 s (1 k-point for the optics, 75 empty bands) and 12 min (146 empty bands) on 16 vCPUs (AMD EPYC).", "Together these used 4.2 vCPU-hours."]}}